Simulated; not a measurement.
{"formula": "Zr2N2S", "space_group": "P-3m1", "property": "Seebeck coefficient against doping and temperature", "of": {"carriers": "holes"}, "method": {"name": "Boltzmann equation at a constant relaxation time, on r²SCAN's bands with spin–orbit coupling", "program": "The DFT code and BoltzTraP2 26.3.1", "known_error": "In our tests on 18 doped crystals with gaps under 1 eV in r²SCAN, it missed 76 measured coefficients by 24 μV/K in the median, and nine in ten by under 100."}, "notes": ["BoltzTraP2 interpolated the bands from 158 k-points that symmetry leaves distinct, and misses further points near the edges by about 1 meV.", "Each mass is that of one parabolic band with as many holes and the same conductivity or Seebeck coefficient. Those are of the holes alone, and count the undoped crystal's own among them.", "The values without an axis are for grains of all orientations side by side.", "While one sign of carrier conducts, the coefficient depends on how the relaxation time changes with energy, and not on its length. The second set of values has scattering in proportion to the density of states, which in doped crystals missed measurements by more, nearly always falling short, and sometimes had the wrong sign.", "Doping only moves the Fermi level in the static crystal's bands, which is crude at 10²¹ per cm³. Phonon drag and polarons are left out, and whether the crystal can be so doped or so heated isn't calculated.", "The remaining notes are on the crystal's structure and ground state.", "A real form can lie above another if it is made at high pressure or temperature. DFT can also misrank two forms, as r²SCAN puts rutile above anatase, and hcp Co above bcc."], "caution": "Some of these results are doubtful; see the notes after them.", "values": {"net_doping_per_cm3": [1e+18, 1e+19, 1e+20, 1e+21], "seebeck_coefficient_microvolt_per_K": {"300 K": [400, 211, 72, 27], "600 K": [499, 305, 137, 54], "900 K": [482, 369, 191, 81]}, "seebeck_coefficient_with_scattering_by_density_of_states_microvolt_per_K": {"300 K": [343, 159, 34, 3], "600 K": [434, 240, 76, 5], "900 K": [438, 293, 115, 11]}, "seebeck_coefficient_by_axis_microvolt_per_K": {"a": {"300 K": [398, 209, 72, 31], "600 K": [498, 304, 138, 63], "900 K": [454, 371, 196, 95]}, "c": {"300 K": [402, 213, 73, 21], "600 K": [500, 305, 135, 38], "900 K": [524, 365, 183, 56]}}, "conductivity_over_relaxation_time_1e18_per_ohm_m_s": {"300 K": [0.056, 0.55, 4.8, 33], "600 K": [0.05, 0.5, 4.5, 32], "900 K": [0.05, 0.45, 4.2, 31]}, "conductivity_over_relaxation_time_by_axis_1e18_per_ohm_m_s": {"a": {"300 K": [0.049, 0.48, 4.1, 31], "600 K": [0.044, 0.43, 3.9, 31], "900 K": [0.045, 0.39, 3.7, 30]}, "c": {"300 K": [0.069, 0.68, 6.1, 37], "600 K": [0.063, 0.62, 5.7, 35], "900 K": [0.061, 0.56, 5.2, 33]}}, "undoped_seebeck_coefficient_microvolt_per_K": {"600 K": -125, "900 K": -119}, "undoped_seebeck_coefficient_with_scattering_by_density_of_states_microvolt_per_K": {"600 K": 113, "900 K": 22}, "undoped_seebeck_coefficient_by_axis_microvolt_per_K": {"a": {"600 K": -287, "900 K": -237}, "c": {"600 K": 288, "900 K": 190}}, "undoped_conductivity_over_relaxation_time_1e18_per_ohm_m_s": {"600 K": 0.00071, "900 K": 0.023}, "undoped_conductivity_over_relaxation_time_by_axis_1e18_per_ohm_m_s": {"a": {"600 K": 0.00076, "900 K": 0.025}, "c": {"600 K": 0.0006, "900 K": 0.019}}, "undoped_carriers_of_each_sign_per_cm3": {"600 K": 6300000000000000.0, "900 K": 2.2e+17}, "fermi_level_below_the_valence_band_top_eV": {"300 K": [-0.05, 0.01, 0.14, 0.48], "600 K": [-0.17, -0.04, 0.12, 0.47], "900 K": [-0.31, -0.13, 0.08, 0.45]}, "conductivity_mass_in_electron_masses": {"300 K": [0.51, 0.52, 0.59, 0.85], "600 K": [0.56, 0.57, 0.63, 0.87], "900 K": [0.62, 0.63, 0.67, 0.91]}, "seebeck_mass_in_electron_masses": {"300 K": [0.48, 0.49, 0.54, 0.91], "600 K": [0.52, 0.53, 0.58, 0.91], "900 K": [0.58, 0.59, 0.64, 0.94]}, "highest_power_factor_over_relaxation_time_1e10_W_per_m_K2_s": {"300 K": 2.8, "600 K": 9.5, "900 K": 20}, "doping_at_that_power_factor_per_cm3": {"300 K": 3e+19, "600 K": 8e+20, "900 K": 1e+21}, "seebeck_coefficient_at_that_power_factor_microvolt_per_K": {"300 K": 130, "600 K": 61, "900 K": 81}, "with_a_coefficient_of_at_least_100_microvolt_per_K": {"highest_power_factor_over_relaxation_time_1e10_W_per_m_K2_s": {"600 K": 8.8, "900 K": 20}, "doping_at_that_power_factor_per_cm3": {"600 K": 2e+20, "900 K": 6e+20}, "seebeck_coefficient_at_that_power_factor_microvolt_per_K": {"600 K": 101, "900 K": 101}}, "gap_of_these_bands_eV": 0.89}, "structure": {"cell": {"a": 3.618, "c": 6.439}, "sites": [["Zr", "2d", "1/3", "2/3", 0.296], ["N", "2d", "1/3", "2/3", 0.6342], ["S", "1a", 0, 0, 0]], "relaxed_in": "r²SCAN", "starting_structure": "a measured one from the Crystallography Open Database"}, "ground_state": {"method": "r²SCAN", "program": "dft", "energy_above_hull_meV_per_atom": 11, "magnetic_order": "none"}, "notes_on_the_results": {"notes": ["The undoped crystal's own electrons and holes change the coefficient by 10 μV/K or more up to 10¹⁸ per cm³ at 900 K, and the second set's often at heavier doping and lower temperature too. Those values hang on the gap, and on giving electrons and holes the same relaxation time. r²SCAN usually makes a gap too narrow. HSE06 gives these bands a gap of 1.42 eV.", "The bands have a gap of 0.89 eV, against a gap of 0.89 eV without spin–orbit coupling.", "Within 0.3 eV of their top, the valence bands have maxima at Γ (one valley).", "The undoped values hang on the gap, and the coefficient above all on the assumption that electrons and holes have the same relaxation time. At 600 and 900 K the two sets disagree even in its sign, so the bands alone don't settle it. At 600 K they hold only for a perfect crystal, since a real one's defects can outnumber so few carriers. At 300 K the gap is too wide for the sums to give them.", "The highest power factor is sought among the dopings of 10¹⁷ to 10²¹ per cm³ that give the coefficient the carriers' own sign, and leave the Fermi level within 0.5 eV of the gap. At 900 K it is still rising at one of those limits. At 600 and 900 K its coefficient is under 100 μV/K in size, so the carriers' own conduction of heat would leave a poor thermoelectric.", "The remaining notes are on the crystal's structure and ground state.", "The crystal lies 11 meV per atom above another structure of this formula, a measured one (COD 4124514) in space group P6_3/mmc.", "At its size, the gap in r²SCAN is typically 20 to 40% too narrow, by our tests, and can be under half the real one."]}, "run_times": {"this_property": ["r²SCAN+SOC single point with band energies, 2 runs (5 atoms, 196 k-points): 9 s (bands at 72 k-points) and 10 s (bands at 24 k-points) on 4 vCPUs (AMD EPYC).", "r²SCAN+SOC single point with band energies (5 atoms, 196 k-points, bands at 102 k-points): 6 s on 16 vCPUs (AMD EPYC).", "BoltzTraP2, band interpolation and Boltzmann transport (5 atoms, 5 bands, 158 irreducible k-points): 6 s on 4 vCPUs (AMD EPYC).", "BoltzTraP2, band interpolation and search for valleys (5 atoms, 5 bands, 158 irreducible k-points): 5 s on 4 vCPUs (AMD EPYC).", "Together these used 3.6 vCPU-minutes."]}}